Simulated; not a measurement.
{"formula": "FeV2O6", "space_group": "C2/m", "property": "relaxed structure and formation energy", "method": {"name": "r²SCAN+U (U = 2.5 eV on Fe and 1 eV on V)", "program": "dft", "known_error": "On oxides and halides with a U in our tests, it missed measured formation enthalpies by 0.03 eV per atom and volumes by 1% on average. Its competing phases and elements may have used any of our builds. Put on one zero, their energies agreed within 0.13 meV per atom in nine of ten, but about one magnetic run in fifty ended in another state."}, "notes": ["The hull is built from a list of measured and predicted phases of these elements, in the same method. Most of those were relaxed by a learned potential and then loosely by DFT, which in a few left the potential's cell as it was.", "The energies of the metals with a U, and of O₂, F₂ and Cl₂, each have a shift that is fitted to measured formation enthalpies.", "A label such as O1 counts that element's sites, in the structure's order.", "The formation energy is relative to Fe's fitted energy, V's fitted energy and O₂'s fitted energy.", "Its gap is called direct or indirect in the zone of the magnetic cell, which is twice as large as the crystal's primitive cell and folds its bands.", "In our tests on oxides, the gap in r²SCAN with a U missed measured ones by 0.5 eV on average, and was about as often too wide as too narrow.", "r²SCAN+U can choose the wrong magnetic order, or give one to a crystal that really has none."], "caution": "Some of these results are doubtful; see the notes after them.", "values": {"formation_energy_eV_per_atom": -2.19, "energy_above_hull_meV_per_atom": 13, "band_gap_eV": 1.41, "gap_is_direct": false, "least_direct_gap_eV": 1.43, "density_g_per_cm3": 4.13, "volume_Å3_per_atom": 11.33, "magnetic_order": "antiferromagnetic", "kind_of_order_is_decided_in_this_method": false, "net_moment_μB_per_formula_unit": 0.0, "dimensions_of_bonding": 3, "is_polar": false, "nearest_neighbours_Å": {"V–O": 1.66, "Fe–O": 2.0}, "neighbours": {"Fe": "6 O (2 at 2.00 and 4 at 2.22 Å) [FeO₆ octahedron, uneven bonds, angles 76 to 104°]", "V": "5 O (4 at 1.66 to 1.85 and 1 at 2.09 Å) [distorted VO₅ square pyramid; 1 more O at 2.75 Å]", "O1": "1 V at 1.67 Å and 1 Fe at 2.00 Å (V–O–Fe 135°)", "O2": "3 V (2 at 1.85 and 1 at 2.09 Å, the nearest two 142° apart)", "O3": "1 V at 1.66 Å and 2 Fe at 2.22 Å"}, "shortest_distances_of_other_pairs_Å": {"V–V": 3.17, "Fe–V": 3.39, "Fe–Fe": 3.49}, "lowest_mixture_of_other_formulas": [{"formula": "Fe2V4O13", "space_group": "P2_1/c", "share_of_atoms": 0.528, "formation_energy_eV_per_atom": -2.169, "structure_is_from": "the Materials Project"}, {"formula": "VO2", "space_group": "P2_1/c", "share_of_atoms": 0.333, "formation_energy_eV_per_atom": -2.465, "structure_is_from": "our own calculations"}, {"formula": "Fe2O3", "space_group": "R-3c", "share_of_atoms": 0.139, "formation_energy_eV_per_atom": -1.703, "structure_is_from": "the Materials Project"}], "energy_above_that_mixture_meV_per_atom": 13}, "measured": ["Measured on Fe(VO3)2 (phase not stated): formation enthalpy -1899 kJ/mol, or -2.187 eV/atom (298 K).", "Measured on Fe(VO3)2 (phase not stated): formation enthalpy -1899 kJ/mol (298 K)."], "structure": {"cell": {"a": 9.302, "b": 3.493, "c": 6.699, "beta": 110.43}, "sites": [["Fe", "2a", 0, 0, 0], ["V", "4i", 0.1973, 0, 0.6592], ["O", "4i", 0.0398, 0, 0.7256], ["O", "4i", 0.3049, 0, 0.4327], ["O", "4i", 0.3466, 0, 0.886]], "relaxed_in": "r²SCAN+U (U = 2.5 eV on Fe and 1 eV on V)", "before_relaxation": {"source": "a calculated one from the Alexandria database", "space_group": "C2/m", "cell": {"a": 9.702, "b": 3.607, "c": 6.952, "beta": 104.86}, "sites": [["Fe", "2a", 0, 0, 0], ["V", "4i", 0.2256, 0, 0.6769], ["O", "4i", 0.0736, 0, 0.752], ["O", "4i", 0.2731, 0, 0.4068], ["O", "4i", 0.366, 0, 0.8816]]}}, "notes_on_the_results": {"notes": ["DFT reaches this structure both by itself and after a learned potential has taken the relaxation's first steps. No distortion of lower symmetry was looked for, except any that an order of spins or orbitals brings, so the crystal may be unstable against one.", "Through its 6 O, Fe shares edges with 2 Fe, and corners with 6 V. Through its 5 O, V shares edges with 2 V, and corners with 3 Fe and 2 V (V–O–V 142°).", "Another structure of this formula, one from the Materials Project in space group C2/c, lies 2 meV per atom above the crystal, which counts as a tie, and its volume is about 20% larger.", "The magnetic order is undecided, since the lowest states are too close to rank with confidence.", "Occupations of the d shells' natural orbitals, out of 1 for each spin, with U = 2.5 eV on Fe and 1 eV on V: Fe, majority 1.00, 0.99 × 2, 0.98, 0.97 and minority 0.98, 0.13, 0.06, 0.04, 0.03; V, majority 0.38, 0.36, 0.32, 0.31, 0.28 and minority 0.37, 0.35, 0.29, 0.28, 0.25.", "The electrons with a U may settle in several states, and this is the lowest that a search found in this cell."]}, "run_times": {"relaxation_and_ground_state": ["The learned potential PET-OMat, first guess at the structure, which DFT may not use (9 atoms): 11 s on 4 vCPUs (AMD EPYC).", "r²SCAN+U single point, 21 runs: from 5 s (9 atoms, 72 k-points, light settings) to 20 s (18 atoms, 36 k-points, spin-polarised, light settings) on 4 vCPUs (AMD EPYC), summing to 4.6 min.", "r²SCAN+U single point, 9 runs (spin-polarised): from 10 s (18 atoms, 96 k-points, light settings) to 28 s (36 atoms, 32 k-points, light settings) on 16 vCPUs, summing to 2.5 min.", "r²SCAN+U search for the lowest filling of the orbitals, 3 runs (spin-polarised, light settings): from 14 s (18 atoms, 15 k-points) to 35 s (9 atoms, 30 k-points) on 4 vCPUs (AMD EPYC), summing to 81 s.", "r²SCAN+U relaxation, 4 runs (spin-polarised): from 7 s (9 atoms, 108 k-points, 2 steps) to 31 s (18 atoms, 48 k-points, 12 steps) on 16 vCPUs (AMD EPYC), summing to 71 s.", "r²SCAN+U relaxation, 2 runs (9 atoms, spin-polarised): 10 s (64 k-points, 2 steps) and 34 s (60 k-points, 12 steps) on 4 vCPUs (AMD EPYC).", "r²SCAN+U single point with band energies, 3 runs (18 atoms, 242 k-points, spin-polarised): from 12 s (bands at 32 k-points) to 29 s (bands at 104 k-points) on 16 vCPUs (AMD EPYC), summing to 57 s.", "Together these used 1.7 vCPU-hours."]}}